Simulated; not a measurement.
{"formula": "Ti3Nb2Sn", "space_group": "Cmmm", "property": "orbital make-up of the electronic states", "method": {"name": "r²SCAN, with Löwdin's projections of the states", "program": "our DFT code", "known_error": "In our tests on 61 crystals, our DFT code and VASP agreed within 0.05 eV on a centre and 1 point on a share nine times in ten, but another choice of orbitals often changes a share by 10 to 60% of itself, and typically moves a centre by 0.1 eV, or by 0.3 for an early metal's d and 0.7 for a metal's p."}, "notes": ["Our DFT code projects the states on free atoms' orbitals, made orthogonal by Löwdin's method, and our own script averages over energy, so counts and shares are approximate.", "A shell's centre is the mean energy of the middle 80% of its filled states, over all its element's atoms, and its marks are the means around their 10% and 90% points. Its count includes its share of the bonds, so a formally empty shell has one too.", "Energies are from the Fermi level, and states are counted down to −17 eV. A shell may have gaps between its marks, so its centre is a mean and needn't be a level. Weight in a distant band can pull a mark far out, and the centre too.", "Densities of states are of both spins, and are converged to about 5%, except beside narrow peaks and in dips. Those at the Fermi level are averaged over about 0.1 eV, so beside a steep edge they take in its tail.", "The rest of the states lies in shells that aren't named, such as most elements' outer s, or in no orbital, as between the atoms. Most metals' empty p shells aren't projected on, so their neighbours' counts and shares take in part of that weight.", "These states are calculated without spin–orbit coupling, which would split Sn 5p."], "structure": {"cell": {"a": 4.629, "b": 13.439, "c": 3.435}, "sites": [["Ti", "2a", 0, 0, 0], ["Ti", "4i", 0, 0.3207, 0], ["Nb", "4j", 0, 0.1611, 0.5], ["Sn", "2c", 0.5, 0, 0.5]], "relaxed_in": "r²SCAN", "starting_structure": "a calculated one from the Alexandria database"}, "values": {"filled_shells": {"Ti 3d": {"electrons_per_atom": 2.8, "centre_eV": -1.23, "lower_mark_eV": -3.1, "upper_mark_eV": -0.2}, "Nb 4d": {"electrons_per_atom": 4.5, "centre_eV": -1.36, "lower_mark_eV": -3.1, "upper_mark_eV": -0.3}, "Sn 5s": {"electrons_per_atom": 1.3, "centre_eV": -8.05, "lower_mark_eV": -9.2, "upper_mark_eV": -4.5}, "Sn 5p": {"electrons_per_atom": 3.1, "centre_eV": -2.95, "lower_mark_eV": -4.9, "upper_mark_eV": -0.7}}, "states_at_the_fermi_level_per_eV_per_atom": 1.06, "mean_states_per_eV_per_atom_in_ranges_from_the_fermi_level": {"−1.5 to 0 eV": 1.4, "−0.3 to 0 eV": 1.3, "0 to 0.3 eV": 0.8, "0 to 1.5 eV": 0.77}, "shares_at_the_fermi_level_percent": {"Ti 3d": 53, "Nb 4d": 34, "Sn 5p": 3, "the rest": 10}, "states_at_the_fermi_level_per_eV_per_atom_of_its_element": {"Ti 3d": 1.12, "Nb 4d": 1.08, "Sn 5s": 0.015, "Sn 5p": 0.19}}, "ground_state": {"method": "r²SCAN", "program": "our DFT code", "energy_above_hull_meV_per_atom": 40, "magnetic_order": "none"}, "notes_on_the_results": {"notes": ["Within 1.5 eV of the Fermi level the density of states, per eV and atom and averaged over about 0.1 eV, is highest (1.79) at −0.80 eV. It stays above half of that from −1.53 to +0.08 eV, which reaches beyond those 1.5 eV. Within 1.5 eV of the Fermi level it is lowest (0.67) at +0.55 eV."]}, "run_times": {"this_property": ["Our DFT code, r²SCAN single point with density of states (6 atoms, 640 k-points, 4,275-point k-mesh for the density of states): 18 s on 16 vCPUs (AMD EPYC)."]}}